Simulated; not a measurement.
{"formula": "Sr2Pt(OH)8", "space_group": "P2_1/c", "property": "surface energy and band edges", "of": {"face": "(0 1 0)", "termination": "H, with O at 0.34 Å beneath it as cut"}, "method": {"name": "r²SCAN on a slab, with HSE06 for the band edges that are marked so", "program": "dft", "known_error": "In our tests on ten faces, ionisation energies were on average 0.4 eV off in HSE06 and 0.8 in r²SCAN, and up to 1.1 and 1.7 too low (MgO), and seven faces' affinities 0.3 and 0.4 eV off on average, and up to 0.9 and 1.2; the surface energy is untested."}, "notes": ["The cut isn't flat, but goes round some atoms.", "The cut breaks 12.2 Sr–O (2.49 to 2.75 Å) bonds per nm², besides 12.2 H···O (1.98 to 2.24 Å) hydrogen bonds, for the two new faces together.", "The slab is bare and stoichiometric. A learned potential (PET-OMat) chose its cut and starting positions, from which r²SCAN relaxed it, with its middle held. A reconstruction may have been missed.", "The values leave out spin–orbit coupling.", "The remaining notes are on the crystal's structure and ground state.", "In our tests on compounds of Rh, Ir, Pd, Pt or Au with oxygen or a halogen, the gap in r²SCAN was typically 30 to 50% narrower than HSE06's, which may itself be too wide."], "structure": {"cell": {"a": 5.973, "b": 11.013, "c": 5.987, "beta": 113.07}, "sites": [["Sr", "4e", 0.2726, 0.1277, 0.6049], ["Pt", "2a", 0, 0, 0], ["O", "4e", 0.0173, 0.1691, 0.8747], ["O", "4e", 0.118, 0.5616, 0.2478], ["O", "4e", 0.3471, 0.0263, 0.2354], ["O", "4e", 0.4423, 0.7298, 0.4725], ["H", "4e", 0.1471, 0.6924, 0.734], ["H", "4e", 0.2398, 0.6253, 0.3354], ["H", "4e", 0.3643, 0.7396, 0.0751], ["H", "4e", 0.4106, 0.0872, 0.1586]], "relaxed_in": "r²SCAN", "starting_structure": "a calculated one from the Materials Project", "slab": {"atoms": 76, "thickness_A": 22.0, "surface_cell": {"a": 5.97, "b": 5.99, "gamma": 113.1}}}, "values": {"surface_energy_J_per_m2": 0.42, "ionisation_energy_eV": 4.97, "electron_affinity_eV": 1.88, "ionisation_energy_hse06_eV": 5.97, "electron_affinity_hse06_eV": 1.4, "gap_at_face_eV": 3.09, "tensile_surface_stress_averaged_over_directions_N_per_m": 0.7, "outer_atoms_move_out_from_slab_middle_A": {"H": 0.43}}, "ground_state": {"method": "r²SCAN", "program": "dft", "energy_above_hull_meV_per_atom": 0, "magnetic_order": "none"}, "run_times": {"this_property": ["The learned potential PET-OMat, first guess at the structure, which DFT may not use (38 atoms): 9 s on 4 vCPUs (Intel Xeon).", "The learned potential PET-OMat, screening and relaxations of candidate slabs, 4 runs: from 3.1 min (at most 128 atoms, 1 face) to 17 min (at most 128 atoms, 10 faces) on 16 vCPUs (AMD EPYC), summing to 39 min.", "r²SCAN relaxation in a fixed cell, 5 runs (cell with vacuum): from 16 s (38 atoms, 9 k-points, 7 steps) to 59 s (76 atoms, 6 k-points, 10 steps) on 16 vCPUs (AMD EPYC), summing to 3.0 min.", "r²SCAN single point, 9 runs: from 9 s (38 atoms, 40 k-points) to 34 s (114 atoms, 8 k-points, cell with vacuum) on 16 vCPUs (AMD EPYC), summing to 2.9 min.", "r²SCAN single point (38 atoms, 9 k-points, cell with vacuum): 24 s on 4 vCPUs (AMD EPYC).", "r²SCAN single point with band energies, 2 runs (cell with vacuum): 65 s (76 atoms, 16 k-points, bands at 38 k-points) and 70 s (114 atoms, 8 k-points, bands at 18 k-points) on 16 vCPUs (AMD EPYC).", "r²SCAN single point with band energies, 2 runs (38 atoms, bands at 1 k-point): 12 s (18 k-points) and 14 s (20 k-points) on 4 vCPUs (AMD EPYC).", "HSE06 single point with band energies (38 atoms, 18 k-points, bands at 4 k-points): 20 s on 16 vCPUs (AMD EPYC).", "HSE06 single point, 2 runs (cell with vacuum): 31 s (38 atoms, 9 k-points) and 1.7 min (76 atoms, 6 k-points) on 16 vCPUs (AMD EPYC).", "Together these used 13 vCPU-hours.", "These runs were for 3 cuts of its faces together."]}}